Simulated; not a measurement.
{"formula": "OsGe2", "space_group": "C2/m", "property": "relaxed structure and ground state", "method": {"name": "r²SCAN+rVV10", "program": "dft", "spin_orbit_shift_from": {"band gap": "r²SCAN+rVV10+SOC", "formation energy": "r²SCAN+rVV10+SOC"}, "in_general": "The crystal is relaxed with density functional theory in a plane-wave PAW code, using r²SCAN+rVV10, with spin. That is r²SCAN, a meta-GGA functional, with the nonlocal rVV10 term for dispersion forces. DFT starts from a learned potential's guess (PET-MAD or PET-OMat) where that lies near the starting structure, and from the starting structure too where the guess goes far. A few collinear magnetic orders are tried wherever a moment survives, and the relaxation keeps the starting symmetry unless such an order lowers it. All this is at 0 K, for perfectly ordered crystals, without zero-point energy, spin–orbit coupling or a Hubbard U."}, "values": {"volume_Å3_per_atom": 15.56, "density_g_per_cm3": 11.93, "formation_energy_eV_per_atom": -0.075, "cohesive_energy_eV_per_atom": 5.65, "band_gap_eV": 0.0, "formation_energy_with_spin_orbit_eV_per_atom": -0.057, "band_gap_with_spin_orbit_eV": 0.0, "magnetic_order": "none"}, "structure": {"cell": {"a": 8.975, "b": 3.1, "c": 7.689, "beta": 119.19}, "sites": [["Os", "4i", 0.1545, 0, 0.201], ["Ge", "4i", 0.1437, 0, 0.5318], ["Ge", "4i", 0.3986, 0, 0.1089]], "relaxed_in": "r²SCAN+rVV10", "starting_structure": "a calculated one from the Materials Project", "before_relaxation": {"space_group": "C2/m", "cell": {"a": 9.001, "b": 3.114, "c": 7.716, "beta": 119.21}, "sites": [["Os", "4i", 0.1547, 0, 0.2014], ["Ge", "4i", 0.1439, 0, 0.532], ["Ge", "4i", 0.3987, 0, 0.1086]]}}, "notes_on_the_results": {"notes": ["Relaxed OsGe₂: space group C2/m, 6 atoms in the primitive cell, 15.56 Å³ per atom, 11.93 g/cm³", "Neighbours: Os has 8 Ge at 2.50 to 2.68 Å and 3 Os (1 at 2.98 and 2 at 3.10 Å). Ge1 has 3 Ge (1 at 2.38 and 2 at 2.68 Å) and 3 Os (2 at 2.50 and 1 at 2.59 Å). Ge2 has 5 Os (2 at 2.57, 1 at 2.61 and 2 at 2.68 Å) and 5 Ge (2 at 2.82, 1 at 3.02 and 2 at 3.10 Å).", "Formation energy: −0.075 eV per atom, from hcp Os (space group P6_3/mmc) and Ge (space group Fd-3m).", "Magnetism: no moments. No lower state came from starting with parallel spins.", "Band gap (r²SCAN+rVV10): none, as the valence and conduction bands overlap, by at least 0.10 eV. The density of states at the Fermi level, averaged over about 0.1 eV, is 0.09 per eV per atom.", "Band gap in r²SCAN+rVV10, with spin–orbit coupling: none, as the valence and conduction bands overlap by at least 0.08 eV. Without it there is none, as they overlap by at least 0.10 eV. The two overlaps come from different k-points, so a change in them needn't all be the coupling's. The coupling lowers the density of states at the Fermi level by 0.01 per eV per atom, to 0.08.", "In r²SCAN+rVV10 the coupling raises the formation energy by 0.018 eV per atom, to −0.057."]}, "run_times": {"this_calculation": ["r²SCAN+rVV10 single point, 2 runs (6 atoms): 6 s (108 k-points, spin-polarised) and 9 s (400 k-points, light settings) on 4 vCPUs (AMD EPYC).", "r²SCAN+rVV10 single point, 3 runs (6 atoms): from 4 s (400 k-points, spin-polarised, light settings) to 14 s (1,080 k-points) on 16 vCPUs (AMD EPYC), summing to 24 s.", "r²SCAN+rVV10 relaxation (6 atoms, 450 k-points, 6 steps): 9 s on 16 vCPUs (Intel Xeon).", "r²SCAN+rVV10 single point with band energies, 2 runs (6 atoms, 525 k-points): 18 s (bands at 2,243 k-points) and 22 s (bands at 637 k-points) on 16 vCPUs (AMD EPYC).", "r²SCAN+rVV10 single point with band energies, 2 runs (6 atoms, 525 k-points): 7 s (bands at 15 k-points) and 8 s (bands at 23 k-points) on 4 vCPUs (AMD EPYC).", "r²SCAN+rVV10 single point with density of states (6 atoms, 225 k-points, 1,800-point k-mesh for the density of states): 5 s on 16 vCPUs (Intel Xeon).", "r²SCAN+rVV10+SOC single point with density of states (6 atoms, 225 k-points, 1,800-point k-mesh for the density of states): 51 s on 16 vCPUs (AMD EPYC).", "r²SCAN+rVV10+SOC single point with band energies (6 atoms, 225 k-points, bands at 13 k-points): 5 s on 16 vCPUs (AMD EPYC).", "Together these used 38 vCPU-minutes."]}}